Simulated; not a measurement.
{"material": "amorphous Ge₃₄Se₆₆", "family": "selector and phase-change alloys", "design": {"base": "Se", "second": "Ge", "second_percent": 34, "third": null, "third_percent": 0, "fourth": null, "fourth_percent": 0}, "nominal_atomic_percent": {"Ge": 34.0, "Se": 66.0}, "method": "One cell of this glass, which learned potentials quenched from the melt and DFT then relaxed. One cell's values scatter about the glass's. The melts were cooled under a load, which was chosen to bring six trial glasses near their measured densities. So fast a quench leaves more disorder than a real glass has, and the composition may really crystallise or unmix. VASP then calculated the cells in r²SCAN+rVV10 at one k-point, without spin. A cell counts as relaxed if no force is over 0.15 eV/Å. A learned potential proposes how the ions follow a strain or a field, and directions in which it slides are pinned. That can leave one cell's modulus a fifth too high. The moduli are Voigt's averages, an upper bound. Neighbours are counted within 0.4 Å of the sum of their covalent radii but not across four-membered rings, and their means are over the atoms. The mean bond length averages each kind of bond's median. The formation energy is from the elements' crystals and molecules, whose runs had their own cutoff and k-meshes, with no correction. The electrons' responses are plain r²SCAN's. The spectrum is of independent electrons on a finer mesh, with the empty bands raised by HSE06's shift. Tauc's line is fitted where α is 100,000 to 400,000 per cm. The index is at 1550 nm, from that spectrum alone. The index leaves out the defects' absorption, below the Tauc gap or under 0.25 eV in r²SCAN. A nearly gapless cell's index can be a fifth from the others'.", "check_against_measurements": {"summary": "Against measurements on chalcogenide films and glasses, this method's mean error, and its root-mean-square error in a change, were: density 3% low and 4% (32 cases, and 1 with no value); Young's modulus 14% low and 20% (32 cases); index 7% high and 11% (18 cases); dielectric constant κ 4% high and 24% (8 cases, and 2 with no value); Tauc gap 22% low and 29% (27 cases). Over amorphous materials of all sorts, they were 1% high and 2% for 50 bond lengths, and 1% high and 13% for 53 coordination numbers. Between like materials the Tauc gap did no better than predicting no change. There were too few cases to judge dielectric constant κ. No formation energy or thermal conductivity was compared.", "properties": {"density": {"bar": "met", "least_change_taken_as_resolved": "10%"}, "Young's modulus": {"bar": "missed, with an error in a change of 20%, against a bar of 13% and 44% for predicting no change", "least_change_taken_as_resolved": "22%"}, "refractive index": {"bar": "missed, with an error in a change of 11%, against a bar of 3.5% and 22% for predicting no change", "least_change_taken_as_resolved": "13%"}, "mean bond length": {"bar": "missed, with an error in a change of 2.7% among films, against a bar of 2% and 22% for predicting no change", "least_change_taken_as_resolved": "4%"}, "mean coordination number": {"bar": "missed, with an error in a change of 13% (15% among films), against a bar of 10% and 69% for predicting no change", "least_change_taken_as_resolved": "17%"}}, "failed": {"Tauc gap, between like materials": "an error in a change of 29%, against a bar of 9% and 24% for predicting no change"}}, "atoms_in_the_cell": {"Ge": 34, "Se": 66}, "density_g_per_cm3": 4.285, "youngs_modulus_gpa": 17.409, "mean_coordination": 2.66, "mean_bond_length_angstrom": 2.386, "formation_energy_ev_per_atom": -0.189, "static_dielectric_constant": 9.637, "refractive_index": 2.598, "tauc_gap_ev": 1.307, "bulk_modulus_gpa": 13.264, "shear_modulus_gpa": 6.794, "electronic_dielectric_constant": 6.564, "hse06_gap_between_levels_at_gamma_ev": 1.521, "failures": [], "structure_from_the_learned_potential": {"cubic_cell_side_angstrom": 14.404, "positions_angstrom": {"Ge": [[12.092, 11.138, 1.484], [13.81, 2.252, 10.92], [3.57, 10.754, 11.026], [1.896, 3.624, 12.24], [6.209, 8.746, 5.525], [8.769, 9.804, 7.974], [10.745, 1.082, 4.893], [13.464, 5.274, 3.336], [2.287, 12.901, 3.651], [0.944, 4.42, 6.656], [11.356, 10.534, 4.953], [12.71, 9.79, 8.982], [5.275, 2.929, 10.7], [3.925, 13.792, 9.201], [7.402, 3.149, 14.097], [9.514, 13.839, 14.329], [9.754, 1.098, 11.025], [3.903, 11.688, 5.965], [6.959, 9.645, 10.961], [12.32, 8.984, 12.769], [13.034, 7.406, 6.127], [9.401, 8.136, 12.926], [6.34, 8.909, 0.071], [1.345, 5.848, 0.451], [5.785, 3.194, 3.032], [8.936, 3.443, 10.879], [7.828, 0.365, 2.403], [3.059, 8.11, 13.915], [12.174, 12.852, 11.79], [4.284, 11.848, 0.672], [13.355, 14.083, 3.842], [5.211, 5.182, 5.105], [11.209, 2.383, 8.3], [0.608, 12.432, 9.829]], "Se": [[7.371, 10.544, 4.428], [13.806, 8.906, 10.9], [9.005, 4.49, 12.995], [1.564, 11.856, 5.678], [6.367, 6.976, 3.986], [7.291, 8.022, 7.543], [1.658, 14.21, 8.624], [4.315, 12.971, 11.398], [2.677, 3.92, 0.066], [8.443, 0.338, 4.688], [5.741, 1.955, 12.874], [7.969, 12.69, 1.282], [13.57, 11.765, 3.259], [2.775, 10.431, 13.317], [5.293, 1.307, 8.944], [14.168, 4.508, 11.548], [9.854, 0.46, 8.768], [10.737, 3.12, 6.108], [3.506, 4.507, 10.697], [5.604, 1.05, 2.044], [13.54, 5.273, 0.963], [0.198, 12.693, 12.133], [3.709, 4.183, 3.516], [11.829, 1.18, 2.781], [4.877, 9.1, 9.999], [11.944, 1.181, 12.126], [1.116, 0.596, 3.63], [0.151, 3.561, 4.429], [11.346, 6.822, 12.99], [8.676, 13.695, 12.126], [8.004, 7.536, 11.111], [6.81, 3.396, 5.154], [10.215, 10.417, 2.702], [14.203, 7.437, 4.073], [5.212, 12.356, 7.807], [8.093, 11.294, 9.664], [4.599, 13.057, 4.152], [12.764, 12.204, 8.942], [1.349, 1.338, 11.945], [9.2, 1.72, 0.861], [2.017, 11.753, 1.637], [10.367, 10.302, 12.577], [6.787, 10.773, 13.02], [10.678, 8.568, 8.702], [3.951, 9.33, 5.758], [6.969, 4.599, 1.484], [13.989, 9.398, 7.026], [11.071, 5.041, 3.416], [13.553, 9.669, 0.303], [1.939, 10.54, 9.319], [10.686, 7.941, 5.457], [13.226, 5.557, 7.484], [5.224, 9.833, 1.908], [13.519, 1.82, 8.593], [8.39, 7.891, 0.641], [10.787, 4.303, 9.688], [4.122, 5.769, 7.093], [10.664, 7.322, 3.158], [11.848, 13.208, 0.155], [12.185, 13.907, 5.941], [2.169, 6.445, 5.868], [2.458, 7.523, 1.725], [5.14, 7.23, 13.316], [7.047, 4.135, 9.649], [1.318, 7.015, 12.748], [8.972, 11.293, 6.06]]}}, "structure_relaxed_by_dft": {"cubic_cell_side_angstrom": 14.386, "positions_angstrom": {"Ge": [[12.125, 11.139, 1.482], [13.686, 2.291, 11.027], [3.612, 10.869, 10.916], [1.935, 3.673, 12.017], [6.389, 8.752, 5.538], [8.847, 9.762, 8.048], [10.75, 1.074, 4.928], [13.525, 5.205, 3.322], [2.345, 12.885, 3.634], [1.031, 4.394, 6.723], [11.481, 10.307, 4.898], [12.681, 9.671, 9.023], [4.902, 2.838, 10.199], [3.83, 13.822, 9.007], [7.108, 2.985, 14.144], [9.516, 13.873, 0.008], [9.595, 1.204, 11.093], [3.939, 11.57, 5.925], [6.956, 9.621, 10.967], [12.308, 8.904, 12.835], [13.04, 7.299, 6.146], [9.365, 8.08, 12.97], [6.312, 8.966, 0.089], [1.461, 5.818, 0.393], [5.995, 3.286, 3.147], [8.663, 3.496, 10.886], [7.855, 0.423, 2.446], [3.044, 8.222, 13.894], [12.039, 12.939, 11.75], [4.349, 11.931, 0.522], [13.394, 14.051, 3.951], [5.399, 5.281, 5.173], [11.085, 2.419, 8.355], [0.51, 12.354, 9.769]], "Se": [[7.403, 10.778, 4.719], [13.782, 8.82, 10.948], [8.713, 4.517, 12.98], [1.605, 11.579, 5.507], [6.702, 6.991, 4.027], [7.341, 8.023, 7.603], [1.519, 14.097, 8.503], [4.285, 13.162, 11.276], [2.944, 4.055, 14.162], [8.45, 0.358, 4.736], [4.942, 1.735, 12.19], [8.004, 12.688, 1.38], [13.632, 11.761, 3.24], [2.775, 10.537, 13.236], [4.871, 1.402, 8.269], [14.092, 4.552, 11.609], [9.79, 0.469, 8.85], [10.761, 3.13, 6.119], [3.153, 4.475, 10.141], [5.623, 1.133, 2.18], [13.683, 5.089, 0.953], [0.077, 12.722, 12.063], [3.913, 4.367, 3.545], [11.872, 1.098, 2.823], [4.863, 9.052, 10.061], [11.777, 1.302, 12.25], [1.184, 0.58, 3.88], [0.237, 3.545, 4.486], [11.297, 6.755, 13.139], [8.556, 13.764, 12.231], [7.958, 7.487, 11.154], [6.873, 3.405, 5.352], [10.267, 10.366, 2.698], [14.208, 7.393, 4.08], [5.082, 12.122, 7.897], [8.153, 11.275, 9.694], [4.642, 13.082, 4.234], [12.634, 12.077, 8.908], [1.327, 1.378, 11.875], [9.266, 1.714, 0.954], [2.062, 12.017, 1.49], [10.361, 10.243, 12.624], [6.843, 10.806, 13.0], [10.684, 8.417, 8.729], [4.1, 9.252, 5.535], [7.466, 4.455, 1.734], [14.002, 9.277, 7.09], [11.125, 4.92, 3.3], [13.591, 9.646, 0.332], [1.874, 10.463, 9.333], [10.672, 7.768, 5.449], [13.244, 5.479, 7.539], [5.165, 9.931, 1.873], [13.384, 1.85, 8.709], [8.338, 7.911, 0.693], [10.576, 4.326, 9.703], [4.252, 5.945, 7.118], [10.703, 7.206, 3.119], [11.86, 13.175, 0.131], [12.164, 13.884, 6.02], [2.234, 6.451, 5.93], [2.445, 7.566, 1.718], [5.117, 7.264, 13.361], [6.868, 4.054, 9.452], [1.309, 7.101, 12.74], [9.256, 11.228, 6.138]]}}, "run_times": ["melt and quench on a learned NEP in LAMMPS, and an anneal on PET-MAD-S 1.6, 6 runs (100 atoms): 738 to 1,426 s each on 4 vCPUs (AMD EPYC, Intel Xeon).", "r²SCAN+rVV10 relaxation in VASP, 6 runs (100 atoms): 530 to 1,140 s each on 16 vCPUs (AMD EPYC, Intel Xeon).", "r²SCAN response to a field in VASP, 4 runs (100 atoms): 1,056 to 2,379 s each on 16 vCPUs (AMD EPYC, Intel Xeon).", "r²SCAN+rVV10 force constants in VASP, 4 runs (100 atoms): 523 to 826 s each on 16 vCPUs (AMD EPYC, Intel Xeon).", "r²SCAN+rVV10 elastic constants in VASP, 6 runs (100 atoms): 701 to 1,285 s each on 16 vCPUs (AMD EPYC, Intel Xeon).", "HSE06 levels in VASP, 4 runs (100 atoms): 161 to 262 s each on 16 vCPUs (AMD EPYC, Intel Xeon).", "r²SCAN optical spectrum in VASP, 4 runs (100 atoms): 353 to 557 s each on 16 vCPUs (AMD EPYC, Intel Xeon)."]}